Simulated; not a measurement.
{"formula": "ReB2", "space_group": "P6_3/mmc", "property": "the elastic constants, and the bulk, shear and Young's moduli", "method": {"name": "small strains, starting from the crystal as relaxed in r²SCAN+D3", "program": "our DFT code", "run_in": "r²SCAN+D3", "as_run": ["Our DFT code strained the relaxed crystal, in r²SCAN+D3."], "in_general": "The cell is strained slightly along each independent direction, its atoms are relaxed, and the elastic constants are read from the stresses, in the ground state's own method and magnetic order. The moduli are Hill's means for a dense polycrystal at 0 K. They say how a perfect crystal gives at first, and nothing of when it yields or breaks. Our DFT code, VASP or ABINIT gives the forces and stresses, and our own scripts fit the constants to them. Outside our DFT code they also relax the atoms, and they correct VASP's stress for its cutoff."}, "notes": ["Our DFT code strained the relaxed crystal, in r²SCAN+D3."], "values": {"bulk_modulus_in_GPa": 361, "shear_modulus_in_GPa": 298, "Young's_modulus_in_GPa": 701}, "structure": {"cell": {"a": 2.893, "c": 7.444}, "sites": [["Re", "2c", "1/3", "2/3", 0.25], ["B", "4f", "1/3", "2/3", 0.548]], "relaxed_in": "r²SCAN+D3", "starting_structure": "a measured one from the Crystallography Open Database"}, "notes_on_the_results": {"notes": ["Elastic constants in GPa (atoms relaxed under strains of about 2%, x along a and y in the plane of a and b): C₁₁ = 687, C₁₂ = 163, C₁₃ = 127, C₃₃ = 1098, C₄₄ = 285.", "A polycrystal, by Hill's mean: bulk modulus 361 GPa, shear modulus 298 GPa, Young's modulus 701 GPa, Poisson's ratio 0.18."]}, "run_times": {"this_calculation": ["Our DFT code, r²SCAN+D3 relaxation in a fixed cell for the elastic constants, 4 runs (6 atoms, 4,761 k-points): from 5 s (3 steps) to 66 s (4 steps) on 16 vCPUs, summing to 1.8 min."]}}